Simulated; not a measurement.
{"formula": "Nb4AuIn", "space_group": "Cmmm", "property": "Bader charges", "method": {"name": "r²SCAN, with Bader's analysis of the density", "program": "our DFT code", "known_error": "In our tests on over 100 crystals, our DFT code's and VASP's mean charges of an element differed by 0.01 e in the median, and by about 0.3 e at most, in perchlorates, where our DFT code's match a calculation with all the electrons."}, "notes": ["Sites are numbered by element in the order of the structure's list, and are given only where an element's atoms differ by 0.05 e or more.", "A Bader charge is not an oxidation state: in a salt it's usually smaller, and in an alloy it also counts how the atoms share the space.", "Our own script averages the atoms' charges, and gives any maximum of the density on a bond between two like atoms of a non-metal or metalloid to those atoms.", "Electrons between the atoms, as in an electride, count as an atom's unless the density has a maximum there.", "The values leave out spin–orbit coupling."], "values": {"mean_charges_e": {"Nb": 0.33, "Au": -1.31, "In": 0.0}, "charges_of_unlike_sites_e": {"Nb1": 0.38, "Nb2": 0.27}, "mean_basin_volumes_Å3": {"Nb": 17.2, "Au": 22.9, "In": 18.5}}, "structure": {"cell": {"a": 3.527, "b": 14.024, "c": 4.454}, "sites": [["Nb", "4i", 0, 0.3316, 0], ["Nb", "4j", 0, 0.1701, 0.5], ["Au", "2a", 0, 0, 0], ["In", "2c", 0.5, 0, 0.5]], "relaxed_in": "r²SCAN", "starting_structure": "a calculated one from the Alexandria database"}, "ground_state": {"method": "r²SCAN", "program": "our DFT code", "energy_above_hull_meV_per_atom": 0, "magnetic_order": "none"}, "run_times": {"this_property": ["Our DFT code, r²SCAN single point with Bader charges (6 atoms, 900 k-points): 36 s on 4 vCPUs (AMD EPYC)."]}}